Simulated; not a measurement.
{"formula": "MgMn4Ta4Nb4O24", "space_group": "P1", "property": "magnetic ground state among collinear orders", "method": {"name": "r²SCAN+U (U = 1.7 eV on Mn)", "program": "dft", "known_error": "On oxides and halides with a U in our tests, it told rightly whether a magnet has a net moment or is an antiferromagnet in 158 of 184, missed measured ordered moments by 0.3 μB on average, and gave an order to 10 of 11 that really have none. Its competing phases and elements may have used any of our builds. Put on one zero, their energies agreed within 0.13 meV per atom in nine of ten, but about one magnetic run in fifty ended in another state."}, "notes": ["The moments are spins alone, and a site's is that within a sphere whose radius is about 0.4 of its atom's shortest bond.", "A label such as Mn1 counts that element's sites, in the structure's order.", "The values with spin–orbit coupling rest on a further run, with no atom moved and the spins started along c. All the others leave it out.", "In our tests on oxides of divalent Mn or Ni, the gap in r²SCAN with a U was mostly too narrow, by up to 1.8 eV."], "caution": "Some of these results are doubtful; see the notes after them.", "structure": {"cell": {"a": 5.094, "b": 5.906, "c": 14.607, "alpha": 90.69, "beta": 91.23, "gamma": 90.57}, "sites": [["Mg", "1a", 0, -0.0175, -0.0022], ["Mn", "1a", 0.0206, 0.3657, 0.6547], ["Mn", "1a", 0.52, 0.2183, 0.1488], ["Mn", "1a", 0.5225, 0.7087, 0.6542], ["Mn", "1a", 0.9733, 0.8625, 0.1798], ["Ta", "1a", 0.0611, 0.4577, 0.9898], ["Ta", "1a", 0.5021, 0.2119, 0.495], ["Ta", "1a", 0.5484, 0.2309, 0.8213], ["Ta", "1a", 0.9936, 0.362, 0.3251], ["Nb", "1a", 0.0459, 0.8799, 0.8039], ["Nb", "1a", 0.4828, 0.7177, 0.3217], ["Nb", "1a", 0.5108, 0.7062, 0.9926], ["Nb", "1a", 0.9972, 0.8599, 0.497], ["O", "1a", 0.1632, 0.6666, 0.4036], ["O", "1a", 0.1727, 0.1673, 0.4137], ["O", "1a", 0.179, 0.6642, 0.7312], ["O", "1a", 0.1755, 0.7301, 0.0676], ["O", "1a", 0.1761, 0.2316, 0.0673], ["O", "1a", 0.2158, 0.145, 0.7506], ["O", "1a", 0.3072, 0.4422, 0.2603], ["O", "1a", 0.3251, 0.9389, 0.5572], ["O", "1a", 0.3507, 0.9214, 0.2439], ["O", "1a", 0.3365, 0.9398, 0.9019], ["O", "1a", 0.3548, 0.4371, 0.8978], ["O", "1a", 0.3651, 0.4162, 0.5746], ["O", "1a", 0.6667, 0.9086, 0.4156], ["O", "1a", 0.6745, 0.4026, 0.4064], ["O", "1a", 0.6832, 0.4263, 0.7385], ["O", "1a", 0.6855, 0.9467, 0.0747], ["O", "1a", 0.7055, 0.9499, 0.7549], ["O", "1a", 0.6985, 0.4759, 0.0548], ["O", "1a", 0.804, 0.6299, 0.2641], ["O", "1a", 0.8268, 0.1348, 0.559], ["O", "1a", 0.8457, 0.1628, 0.2425], ["O", "1a", 0.8624, 0.6584, 0.5749], ["O", "1a", 0.8589, 0.2024, 0.9034], ["O", "1a", 0.8759, 0.7188, 0.9113]], "relaxed_in": "r²SCAN+U (U = 1.7 eV on Mn)", "starting_structure": "a calculated one from the Materials Project"}, "values": {"magnetic_order": "antiferromagnetic", "kind_of_order_is_decided_in_this_method": false, "net_moment_μB_per_formula_unit": 0.0, "site_moments_μB": {"Mn1": [4.23, -4.23], "Mn2": [4.19, -4.19], "Mn3": [4.2, -4.2], "Mn4": [4.09, -4.09]}, "with_spin_orbit": {"sizes_of_spin_moments_μB": {"Mn": {"from": 4.09, "to": 4.23}}}, "without_it_on_the_same_k_points": {"sizes_of_spin_moments_μB": {"Mn": {"from": 4.09, "to": 4.23}}}, "list_of_orders": [{"order": "the ground state's order (spins opposed in all of the Mn2–Mn4 pairs at 3.17 Å, none of the Mn1–Mn3 pairs at 3.25 Å, all at 3.26 Å, none of the Mn3–Mn4 pairs at 7.41 Å and all of the Mn1–Mn2 pairs at 7.66 Å)", "energy_meV_per_magnetic_atom": -2.3}, {"order": "spins opposed in all of the Mn2–Mn4 pairs at 3.17 Å, none of the Mn1–Mn3 pairs at 3.25 Å, all at 3.26 Å, all of the Mn3–Mn4 pairs at 7.41 Å and all of the Mn1–Mn2 pairs at 7.66 Å", "energy_meV_per_magnetic_atom": -2.3}, {"order": "spins opposed in none of the Mn2–Mn4 pairs at 3.17 Å, none of the Mn1–Mn3 pairs at 3.25 Å, all at 3.26 Å, all of the Mn3–Mn4 pairs at 7.41 Å and none of the Mn1–Mn2 pairs at 7.66 Å", "energy_meV_per_magnetic_atom": -2.3}, {"order": "parallel spins", "energy_meV_per_magnetic_atom": 0}]}, "ground_state": {"method": "r²SCAN+U", "program": "dft", "energy_above_hull_meV_per_atom": 58}, "notes_on_the_results": {"notes": ["By their coarse meshes of k-points, the list's energies can be several meV off.", "The magnetic order is undecided, since the lowest states are too close to rank with confidence. One of them has a net moment of 10.0 μB per formula unit, and the values are for another. Spins are opposed in all of the Mn2–Mn4 pairs at 3.17 Å and in none of the Mn1–Mn3 pairs at 3.25 Å. The spins form alternating (1 −1 1) layers, 3.7 Å apart.", "This is the lowest state found from 38 collinear starts. The list's distances and energies, per Mn, are from rougher runs with fewer k-points, on the structure relaxed from parallel spins. With the full k-points, and relaxed only where that promised a gain, this state lies 2.3 meV per Mn below parallel spins. Relaxing this order promised next to no gain, so its structure is the one to which the parallel start relaxed. In the rougher runs, an opposed order at −1.8 meV per Mn has a gap in r²SCAN+U that is 0.07 eV wider than parallel spins'. The list leaves out further states, from −2.3 up."]}}